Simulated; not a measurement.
{"formula": "Li2YNpTe4", "space_group": "P2/m", "property": "Mössbauer parameters", "of": {"nucleus": "237Np"}, "method": {"name": "r²SCAN+rVV10", "program": "dft", "known_error": "In our tests its isomer shifts missed 6 measured ones by 6 mm/s on average, of a range of 92."}, "notes": ["The parameters are for atoms at rest. They are calculated with harder PAW data than usual. Velocities are for the γ ray of 59.54 keV. The coupling is eQVzz, for the ground level's tabulated quadrupole moment Q of +3886 mb (Stone, IAEA, INDC(NDS)-0833, 2021).", "The isomer shift is against NpAl₂, from the density at the nucleus by a straight line that is fitted to the measured shifts of 6 sites. So few sites, of which only one is in a metal, make the known error itself unsure. The one of Np(VI) was missed by 16 mm/s when it was left out of the fit. We haven't compared this nucleus's calculated couplings with measured ones.", "Spin–orbit coupling is left out, which can move the gradients at and beside Np and Te. In our tests it moved some heavy elements' by next to nothing, and Bi's in Bi₂Se₃ by over half.", "The gradients are those of the magnetic state, whose order, uneven filling of the orbitals or slight distortion can give a site a gradient or an asymmetry that the structure's symmetry forbids.", "The remaining notes are on the crystal's structure and ground state.", "A partly filled 5f shell has several states in r²SCAN, and a calculation can end in one that is up to 0.1 eV per atom above the lowest, with another gap and another ranking of the magnetic orders.", "The ground state's moments on neptunium are the spins alone, without the orbital moments that spin–orbit coupling brings. The real moments on neptunium, and their order, may be quite different, or they may vanish.", "Spin–orbit coupling, which is left out, splits the 5f bands of neptunium, and may change the band gap markedly.", "With moments on an open 5f shell, the gap in r²SCAN+rVV10 was typically one to two thirds of HSE06's in our tests, both without spin–orbit coupling, which may narrow them.", "r²SCAN+rVV10 can choose the wrong magnetic order, or give one to a crystal that really has none."], "caution": "The crystal's structure or ground state is in some doubt; see the notes after the results.", "values": {"sites": {"Np": {"isomer_shift_mm_per_s": 23, "quadrupole_coupling_mm_per_s": null}}}, "structure": {"cell": {"a": 7.468, "b": 4.38, "c": 7.582, "beta": 109.77}, "sites": [["Li", "1a", 0, 0, 0], ["Li", "1f", 0, 0.5, 0.5], ["Y", "1e", 0.5, 0.5, 0], ["Np", "1g", 0.5, 0, 0.5], ["Te", "2m", 0.2433, 0, 0.7534], ["Te", "2n", 0.2405, 0.5, 0.2413]], "relaxed_in": "r²SCAN+rVV10", "starting_structure": "a calculated one from the Alexandria database"}, "ground_state": {"method": "r²SCAN+rVV10", "program": "dft", "energy_above_hull_meV_per_atom": 11, "magnetic_order": "antiferromagnetic", "kind_of_order_is_decided_in_this_method": false}, "notes_on_the_results": {"notes": ["At Np the calculation gives a quadrupole coupling eQVzz of +3.77 mm/s, from Vzz = +1.92 at 42° to its shortest bond (to Te) and η = 0.51, with Vzz in 10²¹ V/m².", "No quadrupole coupling is given as a value, since the f shell may be partly filled, and this calculation can't be relied on for which of its orbitals are filled.", "No hyperfine field is given, since at Np it usually comes mostly from the 5f electrons' orbital moment, which needs spin–orbit coupling.", "The remaining notes are on the crystal's structure and ground state.", "Its orders lie further apart than couplings of spins could put them, mostly by their fillings of the 5f orbitals, so the order is in doubt."]}, "run_times": {"this_property": ["r²SCAN+rVV10 single point with electric field gradients (16 atoms, 100 k-points, spin-polarised, 800 eV cutoff): 19 min on 16 vCPUs (Intel Xeon)."]}}